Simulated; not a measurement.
{"formula": "CdRhNpO6", "space_group": "P-31c", "property": "refractive index and optical absorption", "method": {"name": "r²SCAN by independent particles, moved to HSE06's gap, without excitons, local fields, phonons or spin–orbit coupling", "program": "dft", "known_error": "We have no test on magnets, and in our tests on 54 other crystals with direct gaps over 1.2 eV, it missed the refractive index measured below the gap by 3% on average."}, "notes": ["Spin–orbit coupling, which is left out, splits a partly filled f shell, and may change the gap and this spectrum markedly.", "The onsets share the error of HSE06's gap. We have no test on such magnets, and in our tests on four magnetic dioxides of actinides HSE06 missed the measured gap by 0.3 eV on average.", "The remaining notes are on the crystal's structure and ground state.", "A partly filled 5f shell has several states in r²SCAN, and a calculation can end in one that is up to 0.1 eV per atom above the lowest, with another gap and another ranking of the magnetic orders.", "The ground state's moments on neptunium are the spins alone, without the orbital moments that spin–orbit coupling brings. The real moments on neptunium, and their order, may be quite different, or they may vanish.", "r²SCAN puts the filled 5f levels of neptunium too high and the empty ones too low, so the real gap may be much wider than r²SCAN's, as it was by 1.5 to 2 eV in our tests of three dioxides.", "The magnetic orders were compared without spin–orbit coupling, which is strong on Rh, and can change which is lowest.", "r²SCAN can choose the wrong magnetic order, or give one to a crystal that really has none."], "caution": "Some of these results are doubtful; see the notes after them.", "structure": {"cell": {"a": 5.285, "c": 9.726}, "sites": [["Cd", "2b", 0, 0, 0], ["Rh", "2c", "1/3", "2/3", 0.25], ["Np", "2d", "2/3", "1/3", 0.25], ["O", "12i", 0.0109, 0.3589, 0.1372]], "relaxed_in": "r²SCAN", "starting_structure": "a calculated one from the Alexandria database"}, "values": {"refractive_index_at_long_wavelengths": 2.8, "electronic_permittivity": 7.83, "refractive_index_at_589_nm": 2.2, "refractive_index_at_589_nm_by_polarisation": {"across c": 2.43, "along c": 1.63}, "birefringence_at_long_wavelengths": 0.568, "birefringence_at_589_nm": 1.277, "abbe_number": null, "onset_of_direct_absorption_at_1_per_μm_eV": 1.38, "onset_above_band_gap_eV": 0.1, "onset_of_direct_absorption_at_10_per_μm_eV": 1.5, "direct_absorption_at_589_nm_per_μm": 21, "efficiency_of_an_ideal_solar_cell_0.5_μm_thick_by_direct_absorption_percent": 30.5}, "ground_state": {"method": "r²SCAN", "program": "dft", "energy_above_hull_meV_per_atom": 77, "magnetic_order": "antiferromagnetic"}, "notes_on_the_results": {"notes": ["Every transition is moved up by 1.10 eV, which makes the least direct gap 1.29 eV, as in HSE06. That is also its band gap.", "The transition across r²SCAN's least direct gap is forbidden or nearly so: its Kane energy 2|p|²/m is under 0.01 eV. No transition at that point up to 3.0 eV higher has a mean Kane energy of 1 eV.", "Some polarisation reaches 1 per μm at 1.30 eV, and at 1.41 eV all of them do, a spread of 0.11 eV. By axis, it is first reached at 1.38 eV across c and 1.40 eV along c.", "Up to 8 eV, the mean ε₂, smoothed by 0.1 eV, has peaks of 7.3 at 1.8 eV, 4.3 at 3.7 eV, 4.7 at 4.7 eV and 6.7 at 6.3 eV.", "Light of 589 nm lies above the direct gap, so the index there is the real part of a complex one, which we haven't tested and which can change fast with the wavelength. The mean index doesn't rise from 656 nm to 486, where it is 2.98 and 2.55, so it has no Abbe number.", "Sunlight (AM1.5G) offers 36.1 mA/cm² above the band gap of 1.29 eV, of which a film 500 nm thick on a mirror, with no reflection at its front, absorbs 33.4. With only the radiative loss of a perfect absorber with that gap, a film's efficiency would be 30.5%. That is as uncertain as the absorption near the edge.", "The shift exceeds the gap that it corrects, so the strength of the absorption near the edge is uncertain. Where that absorption is strong, the index is uncertain too, even at long wavelengths. In a magnet one shift for all transitions is crude, and those within an ion's own shell, which colour many such crystals, are missing. Its magnetic order, with its orbitals, has less symmetry than the given structure, and so adds to any difference between polarisations. Domains, or warmth, would average that part out. With Np, spin–orbit coupling could lower the edge by anything from almost nothing to about 1.2 eV, and no value from this spectrum is corrected for that. If p, d or f levels of Np form a band edge, spin–orbit coupling mixes them, which can brighten a weak or forbidden transition, though not one that parity forbids, and can shrink the spread between polarisations. r²SCAN misplaces the f levels of Np, so the transitions from or to them are unreliable.", "The order of its spins splits polarisations that the given structure makes alike, so the spread of the onsets is unsure, and the birefringence may owe something to that order.", "HSE06 can hold up moments and open a false gap in a compound of a 4d or 5d metal that is really a metal, as many ruthenates and molybdates are.", "The remaining notes are on the crystal's structure and ground state.", "In its magnetic order, a distortion strains the crystal by up to 1.0% and shifts atoms by up to 0.05 Å, which is averaged out in the structure that is given.", "The ground state's band edges weren't searched for again with spin–orbit coupling, so its gap with that may be too wide."]}, "run_times": {"this_property": ["HSE06 single point with band energies (36 atoms, 16 k-points, bands at 6 k-points, spin-polarised): 25 min on 32 vCPUs (Intel Xeon).", "PBEsol+U single point (36 atoms, 6 k-points, spin-polarised): 93 s on 4 vCPUs (Intel Xeon).", "HSE06 single point, with its SCF unconverged, 2 runs (36 atoms, 16 k-points, spin-polarised): 12 to 18 min each on 16 vCPUs (Intel Xeon).", "r²SCAN single point with independent-particle optics, 2 runs (36 atoms, 90 k-points, spin-polarised): 3.4 min (1 k-point for the optics, 109 empty bands) and 62 min (171 empty bands, k·p interpolation between the k-points) on 16 vCPUs (Intel Xeon).", "Together these used 39 vCPU-hours."]}}